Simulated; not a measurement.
{"formula": "Cu2ZnGeS4", "space_group": "Pmn2_1", "property": "surface energy and band edges", "of": {"face": "(1 2 0)", "termination": "CuS, with ZnS at 0.30 Å and CuS at 1.47 Å beneath it as cut"}, "method": {"name": "r²SCAN on a slab, with HSE06 for the band edges that are marked so", "program": "dft", "known_error": "In our tests on ten faces, ionisation energies were on average 0.4 eV off in HSE06 and 0.8 in r²SCAN, and up to 1.1 and 1.7 too low (MgO), and seven faces' affinities 0.3 and 0.4 eV off on average, and up to 0.9 and 1.2; the surface energy is untested."}, "notes": ["The cut isn't flat, but goes round some atoms.", "The cut breaks 8.0 Cu–S (2.29 to 2.30 Å) and 2.0 Zn–S (2.36 Å) bonds per nm², for the two new faces together.", "The slab is bare and stoichiometric. A learned potential (PET-OMat) chose its cut and starting positions, from which r²SCAN relaxed it, with its middle held. A reconstruction may have been missed.", "The remaining notes are on the crystal's structure and ground state.", "A real form can lie above another if it is made at high pressure or temperature. DFT can also misrank two forms, as r²SCAN puts rutile above anatase, and hcp Co above bcc.", "r²SCAN puts Cu's and Ag's filled d levels too high, so such a compound's gap is typically 0.6 to 1.1 eV too narrow, and can close."], "caution": "The crystal's structure or ground state is in some doubt; see the notes after the results.", "values": {"surface_energy_J_per_m2": 0.33, "ionisation_energy_eV": 4.9, "electron_affinity_eV": 3.99, "ionisation_energy_hse06_eV": 5.49, "electron_affinity_hse06_eV": 3.72, "gap_at_face_eV": 0.91, "tensile_surface_stress_averaged_over_directions_N_per_m": -0.1, "outer_atoms_move_out_from_slab_middle_A": {"Cu": -0.49, "S": 0.0}}, "structure": {"cell": {"a": 7.414, "b": 6.482, "c": 6.17}, "sites": [["Cu", "4b", 0.2492, 0.17, 0], ["Zn", "2a", 0, 0.3437, 0.4924], ["Ge", "2a", 0, 0.6672, 0.9924], ["S", "2a", 0, 0.341, 0.8723], ["S", "2a", 0, 0.678, 0.3571], ["S", "4b", 0.2441, 0.8379, 0.8686]], "relaxed_in": "r²SCAN", "starting_structure": "a calculated one from the Materials Project", "slab": {"atoms": 96, "thickness_A": 17.8, "surface_cell": {"a": 6.17, "b": 16.18, "gamma": 90.0}}}, "ground_state": {"method": "r²SCAN", "program": "dft", "energy_above_hull_meV_per_atom": 6, "magnetic_order": "none"}, "notes_on_the_results": {"notes": ["The remaining notes are on the crystal's structure and ground state.", "The crystal lies 6 meV per atom above another structure of this formula, one from our own calculations in space group I-4."]}, "run_times": {"this_property": ["The learned potential PET-OMat, first guess at the structure, which DFT may not use (16 atoms): 7 s on 4 vCPUs (AMD EPYC).", "The learned potential PET-OMat, screening and relaxations of candidate slabs, 3 runs (at most 128 atoms): from 58 s (1 face) to 3.8 min (13 faces) on 16 vCPUs, summing to 6.7 min.", "r²SCAN relaxation in a fixed cell, 6 runs (cell with vacuum): from 20 s (32 atoms, 12 k-points, 4 steps) to 1.9 min (96 atoms, 8 k-points, 4 steps) on 16 vCPUs (AMD EPYC), summing to 5.9 min.", "r²SCAN single point, 5 runs: from 30 s (16 atoms, 105 k-points) to 70 s (32 atoms, 20 k-points, cell with vacuum) on 4 vCPUs (AMD EPYC), summing to 3.5 min.", "r²SCAN single point, 7 runs (cell with vacuum): from 13 s (48 atoms, 6 k-points) to 1.7 min (96 atoms, 10 k-points) on 16 vCPUs (AMD EPYC), summing to 4.9 min.", "r²SCAN single point with band energies, 3 runs (cell with vacuum): from 62 s (48 atoms, 20 k-points, bands at 16 k-points) to 3.8 min (96 atoms, 10 k-points, bands at 14 k-points) on 16 vCPUs (AMD EPYC), summing to 6.7 min.", "r²SCAN single point with band energies, 2 runs (16 atoms, bands at 1 k-point): 18 s (54 k-points) and 18 s (64 k-points) on 4 vCPUs (AMD EPYC).", "HSE06 single point with band energies (16 atoms, 54 k-points, bands at 1 k-point): 50 s on 16 vCPUs (AMD EPYC).", "HSE06 single point, 2 runs (cell with vacuum): 6.1 min (32 atoms, 9 k-points) and 80 min (48 atoms, 6 k-points) on 16 vCPUs (AMD EPYC).", "HSE06 single point (64 atoms, 3 k-points, cell with vacuum): 18 min on 32 vCPUs (AMD EPYC).", "Together these used 40 vCPU-hours.", "These runs were for 3 cuts of its faces together."]}}